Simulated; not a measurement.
{"series": "The coherent twin boundary on (1 1 1) in zinc-blende AlSb, by biaxial strain", "what_changes": "the biaxial strain", "about": "These values are gathered from the members' own records, and the series may have further members that aren't given here. A pair of members is compared in the methods that have both. The methods disagree on it if two put it in opposite orders, each by more than any stated margin, and it's otherwise too close to tell if one is within that margin. Signs are counted likewise. A percentage is null where the mean size is within the margin. Agreement between methods doesn't show that they're right.", "quantities": [{"quantity": "the fault's energy, in mJ/m²", "methods_and_checks": [{"for": ["−2% of biaxial strain", "+2% of biaxial strain"], "about": "r²SCAN relaxed a member in the DFT code, with plane waves and PAW, and any other functional is a single point on that structure, scaled to its own volume but for HSE06 and TASK. The strain lies in the fault's plane, and the crystal is free along the normal. Against measured intrinsic, I2 and single Shockley faults in 20 semiconductors, the median error was 10% (6 mJ/m²) in r²SCAN, 11% in HSE06, 18% in PBEsol and 29% in LDA. r²SCAN missed by a factor of 1.7 to 4.6 in ZnO, where it was low, and in GaN, InN, BeO, ZnS and ZnSe, where it was high. Other stackings' energies weren't checked. The effect of strain or of carriers hasn't been checked against measurements."}, {"for": ["none"], "about": "r²SCAN relaxed a member in the DFT code, with plane waves and PAW, and any other functional is a single point on that structure, scaled to its own volume but for HSE06 and TASK. Against measured intrinsic, I2 and single Shockley faults in 20 semiconductors, the median error was 10% (6 mJ/m²) in r²SCAN, 11% in HSE06, 18% in PBEsol and 29% in LDA. r²SCAN missed by a factor of 1.7 to 4.6 in ZnO, where it was low, and in GaN, InN, BeO, ZnS and ZnSe, where it was high. Other stackings' energies weren't checked."}], "members": [{"member": "−2% of biaxial strain", "r2SCAN": 7.8, "HSE06": 7.5, "PBEsol": 4.2, "LDA": 4.2}, {"member": "none", "r2SCAN": 13.2, "HSE06": 12.3, "PBEsol": 9.2, "LDA": 9.6}, {"member": "+2% of biaxial strain", "r2SCAN": 19.0, "HSE06": 17.4, "PBEsol": 14.6, "LDA": 15.5}], "agreement": {"margin": 2.0, "all methods": {"on_each_member's_sign": {"agree": 3, "disagree": 0}, "on_each_pair's_order": {"agree": 3, "disagree": 0}}, "HSE06 against r2SCAN": {"on_each_member's_sign": {"agree": 3, "disagree": 0}, "on_each_pair's_order": {"agree": 3, "disagree": 0}, "mean_difference": -0.933, "mean_absolute_difference_as_percent_of_the_mean_size": 7.0, "mean_absolute_difference_in_changes_between_members_as_percent_of_their_mean_size": 11.6}, "PBEsol against r2SCAN": {"on_each_member's_sign": {"agree": 3, "disagree": 0}, "on_each_pair's_order": {"agree": 3, "disagree": 0}, "mean_difference": -4.0, "mean_absolute_difference_as_percent_of_the_mean_size": 30.0, "mean_absolute_difference_in_changes_between_members_as_percent_of_their_mean_size": 7.1}, "LDA against r2SCAN": {"on_each_member's_sign": {"agree": 3, "disagree": 0}, "on_each_pair's_order": {"agree": 3, "disagree": 0}, "mean_difference": -3.57, "mean_absolute_difference_as_percent_of_the_mean_size": 26.7, "mean_absolute_difference_in_changes_between_members_as_percent_of_their_mean_size": 0.9}}}, {"quantity": "the narrowing of the gap in the repeated cell, in eV", "methods_and_checks": [{"for": ["−2% of biaxial strain", "+2% of biaxial strain"], "about": "Repeating the fault confines an edge that it doesn't bind, which lessens a narrowing or makes it negative. A lone fault has no such part. r²SCAN relaxed a member in the DFT code, with plane waves and PAW, and any other functional is a single point on that structure, scaled to its own volume but for HSE06 and TASK. Against 12 measured falls of an exciton's energy at stacking faults, HSE06's narrowing had a median error of 23% (0.03 eV). It was within 15% for six of seven faults in 4H-SiC and 78% too large for the (4,1) fault, and 31 to 52% too small in GaN, ZnO and GaAs. Other boundaries' levels weren't checked. Cells half as long again moved five narrowings by 0.02 eV (14%) on average, and more than doubled 3C-SiC's, which is polar. The effect of strain or of carriers hasn't been checked against measurements."}, {"for": ["none"], "about": "Repeating the fault confines an edge that it doesn't bind, which lessens a narrowing or makes it negative. A lone fault has no such part. r²SCAN relaxed a member in the DFT code, with plane waves and PAW, and any other functional is a single point on that structure, scaled to its own volume but for HSE06 and TASK. Against 12 measured falls of an exciton's energy at stacking faults, HSE06's narrowing had a median error of 23% (0.03 eV). It was within 15% for six of seven faults in 4H-SiC and 78% too large for the (4,1) fault, and 31 to 52% too small in GaN, ZnO and GaAs. Other boundaries' levels weren't checked. Cells half as long again moved five narrowings by 0.02 eV (14%) on average, and more than doubled 3C-SiC's, which is polar."}], "members": [{"member": "−2% of biaxial strain", "HSE06": -0.025, "r2SCAN": -0.029, "TASK": -0.042}, {"member": "none", "HSE06": 0.006, "r2SCAN": 0.009, "TASK": -0.012}, {"member": "+2% of biaxial strain", "HSE06": 0.054, "r2SCAN": 0.049, "TASK": 0.06}], "agreement": {"margin": 0.01, "all methods": {"on_each_member's_sign": {"agree": 2, "disagree": 0, "too_close_to_tell": 1}, "on_each_pair's_order": {"agree": 3, "disagree": 0}}, "r2SCAN against HSE06": {"on_each_member's_sign": {"agree": 2, "disagree": 0, "too_close_to_tell": 1}, "on_each_pair's_order": {"agree": 3, "disagree": 0}, "mean_difference": -0.002, "mean_absolute_difference_as_percent_of_the_mean_size": 14.1, "mean_absolute_difference_in_changes_between_members_as_percent_of_their_mean_size": 10.1}, "TASK against HSE06": {"on_each_member's_sign": {"agree": 2, "disagree": 0, "too_close_to_tell": 1}, "on_each_pair's_order": {"agree": 3, "disagree": 0}, "mean_difference": -0.00967, "mean_absolute_difference_as_percent_of_the_mean_size": 48.2, "mean_absolute_difference_in_changes_between_members_as_percent_of_their_mean_size": 30.4}}}]}